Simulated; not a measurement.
{"formula": "SrO", "space_group": "P6_3/mmc", "property": "band gap under pressure", "method": {"name": "r²SCAN, from cells of slightly less and more volume with the shape and atoms relaxed, at 0 K", "program": "dft", "known_error": "In our tests of r²SCAN on nine mostly stiff crystals without moments, the gap's dE/d ln V was on average 1.0 eV from the measured one and its dE/dP 7 meV per GPa, though a soft crystal's error per GPa can be many times that."}, "notes": ["The remaining notes are on the crystal's structure and ground state.", "The gap in r²SCAN is typically 20 to 30% too narrow, by our tests."], "caution": "Some of these results are doubtful; see the notes after them.", "structure": {"cell": {"a": 3.609, "c": 48.526}, "sites": [["Sr", "2a", 0, 0, 0], ["Sr", "2c", "1/3", "2/3", 0.25], ["Sr", "4e", 0, 0, 0.1254], ["Sr", "4f", "1/3", "2/3", 0.0627], ["Sr", "4f", "1/3", "2/3", 0.6873], ["O", "4e", 0, 0, 0.2181], ["O", "4f", "1/3", "2/3", 0.1564], ["O", "4f", "1/3", "2/3", 0.5309], ["O", "4f", "1/3", "2/3", 0.5946]], "relaxed_in": "r²SCAN", "starting_structure": "a guess, made by putting other elements into another crystal's structure, and relaxing or resizing it with learned potentials"}, "values": {"gap_slope_with_pressure_meV_per_GPa": 1.5, "gap_slope_with_log_volume_eV": -0.14, "least_direct_gap_slope_with_log_volume_eV": 0.27, "hydrostatic_bulk_modulus_GPa": 92.1}, "measured": ["Measured on SrO (rocksalt, Fm-3m): bulk modulus 88 GPa (adiabatic).", "Measured on SrO (Fm-3m): bulk modulus 87.3 GPa (298 K, adiabatic)."], "ground_state": {"method": "r²SCAN", "program": "dft", "energy_above_hull_meV_per_atom": 37, "band_gap_eV": 3.7, "magnetic_order": "none"}, "notes_on_the_results": {"notes": ["With 2% less and more volume (steps of 0.02 in ln V), and the shape and atoms relaxed, the pressure changes by +1.92 and −1.76 GPa, which is a bulk modulus of 92.1 GPa. Each 1% of volume changes a by 0.35% and c by 0.30%.", "The r²SCAN gap changes by +2 meV when squeezed and by −4 meV when stretched, so dE/d ln V is −0.14 eV and dE/dP is 1.5 meV per GPa.", "The least direct gap changes by −7 meV when squeezed and by +4 meV when stretched, so its dE/d ln V is 0.27 eV and its dE/dP is −3.0 meV per GPa.", "A slope of under 1 eV in the volume is within the method's error, so even its sign is unsure.", "The remaining notes are on the crystal's structure and ground state.", "The crystal's relaxation began in space group Cmcm with 32 atoms in the primitive cell, and ended within 0.03 Å of the higher symmetry of space group P6_3/mmc.", "The crystal lies 37 meV per atom above another structure of this formula, a measured one (COD 7200689) in space group Fm-3m."]}, "run_times": {"this_property": ["r²SCAN relaxation in a fixed cell, 6 runs (32 atoms, 100 k-points): from 22 s (1 step) to 33 s (3 steps) on 16 vCPUs (AMD EPYC), summing to 2.9 min.", "r²SCAN single point with band energies, 3 runs (32 atoms, 49 k-points, bands at 31 k-points): 21 to 25 s each on 16 vCPUs (AMD EPYC), summing to 67 s.", "Together these used 64 vCPU-minutes."]}}